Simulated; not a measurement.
{"formula": "SrCa3Au", "space_group": "Cm", "property": "Bader charges", "method": {"name": "r²SCAN, with Bader's analysis of the density", "program": "our DFT code", "known_error": "In our tests on over 100 crystals, our DFT code's and VASP's mean charges of an element differed by 0.01 e in the median, and by about 0.3 e at most, in perchlorates, where our DFT code's match a calculation with all the electrons."}, "notes": ["Sites are numbered by element in the order of the structure's list, and are given only where an element's atoms differ by 0.05 e or more.", "A Bader charge is not an oxidation state: in a salt it's usually smaller, and in an alloy it also counts how the atoms share the space.", "Our own script averages the atoms' charges, and gives any maximum of the density on a bond between two like atoms of a non-metal or metalloid to those atoms.", "The values leave out spin–orbit coupling."], "caution": "Some of these results are doubtful; see the notes after them.", "structure": {"cell": {"a": 13.632, "b": 4.18, "c": 14.139, "beta": 112.7}, "sites": [["Sr", "2a", 0, 0, 0], ["Sr", "2a", 0.124, 0, 0.2881], ["Ca", "2a", 0.1318, 0, 0.6224], ["Ca", "2a", 0.2457, 0, 0.8949], ["Ca", "2a", 0.4427, 0, 0.3823], ["Ca", "2a", 0.4644, 0, 0.7561], ["Ca", "2a", 0.7874, 0, 0.1413], ["Ca", "2a", 0.808, 0, 0.5335], ["Au", "2a", 0.4455, 0, 0.1485], ["Au", "2a", 0.7989, 0, 0.7568]], "relaxed_in": "r²SCAN", "starting_structure": "a calculated one from the Alexandria database"}, "values": {"mean_charges_e": null}, "ground_state": {"method": "r²SCAN", "program": "our DFT code", "energy_above_hull_meV_per_atom": 33, "magnetic_order": "ferromagnetic", "kind_of_order_is_decided_in_this_method": false}, "notes_on_the_results": {"notes": ["A run for this analysis departs from the ground state's: a moment differs by 0.19 μB. So one of the two isn't converged, or they are in different states. For that reason its figures, which follow, don't count as the crystal's values.", "Bader charges, in e, as each element's mean: Sr +1.05, Ca +0.64 and Au −2.88.", "The density has maxima away from the nuclei, whose 0.08 electrons per formula unit belong to no atom.", "Where an element's atoms differ, their charges by site are: Sr1 +1.08, Sr2 +1.02, Ca1 +0.77, Ca2 +1.02, Ca3 +0.12, Ca4 +1.00, Ca5 +0.91, Ca6 +0.01, Au1 −2.84 and Au2 −2.92.", "The atoms' regions have mean volumes, in Å³, of: Sr 28.0, Ca 31.8 and Au 61.0.", "The remaining notes are on the crystal's structure and ground state.", "DFT often gives a metal weak moments that the real one lacks, so this one's may not be real."]}, "run_times": {"this_property": ["Our DFT code, r²SCAN single point with Bader charges (10 atoms, 288 k-points, spin-polarised): 5.5 min on 16 vCPUs (AMD EPYC)."]}}